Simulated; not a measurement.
{"formula": "Ca5Pt4Au", "space_group": "P4/mmm", "property": "surface energy and work function", "of": {"face": "(0 0 1)", "termination": "half a plane of Au, with Ca at 1.93 Å beneath it as cut"}, "method": {"name": "r²SCAN on a slab", "program": "dft", "known_error": "In our r²SCAN tests, work functions were 0.2 eV too low on average and up to 0.7 (37 faces of 16 crystals), and five elements' mean surface energies within 21% of measurement; compounds' are untested."}, "notes": ["The surface stress is rough: in our test on one face of a metal, it went from 0.8 to 1.9 N/m with the mesh and the thickness.", "The cut leaves half of one plane on each side, and a face that ends in a whole plane can have very different values.", "The cut breaks 32.7 Ca–Au (3.14 Å), 16.4 Au–Au (3.50 Å) and 8.2 Pt–Au (3.59 Å) bonds per nm², for the two new faces together.", "The slab is bare and stoichiometric. A learned potential (PET-OMat) chose its cut and starting positions, from which r²SCAN relaxed it. A reconstruction may have been missed, and no other thickness was tried.", "The values leave out spin–orbit coupling."], "values": {"surface_energy_J_per_m2": 0.94, "work_function_eV": 3.88, "tensile_surface_stress_averaged_over_directions_N_per_m": 0.1, "outer_atoms_move_out_from_slab_middle_A": {"Au": -0.16}}, "structure": {"cell": {"a": 3.497, "c": 17.476}, "sites": [["Ca", "1a", 0, 0, 0], ["Ca", "2g", 0, 0, 0.1946], ["Ca", "2g", 0, 0, 0.3897], ["Pt", "2h", 0.5, 0.5, 0.0979], ["Pt", "2h", 0.5, 0.5, 0.2944], ["Au", "1d", 0.5, 0.5, 0.5]], "relaxed_in": "r²SCAN", "starting_structure": "a calculated one from the Alexandria database", "slab": {"atoms": 20, "thickness_A": 17.5, "surface_cell": {"a": 4.95, "b": 4.95, "gamma": 90.0}}}, "ground_state": {"method": "r²SCAN", "program": "dft", "energy_above_hull_meV_per_atom": 34, "magnetic_order": "none"}, "notes_on_the_results": {"notes": ["Another cut of this face gives 1.03 J/m², as the mean of its two sides."]}, "run_times": {"this_property": ["The learned potential PET-OMat, first guess at the structure, which DFT may not use (10 atoms): 9 s on 4 vCPUs (Intel Xeon).", "The learned potential PET-OMat, screening and relaxations of candidate slabs, 4 runs (at most 112 atoms): from 27 s (1 face) to 4.9 min (15 faces) on 16 vCPUs, summing to 6.6 min.", "r²SCAN relaxation in a fixed cell, 5 runs (cell with vacuum): from 21 s (10 atoms, 121 k-points, 4 steps) to 2.4 min (30 atoms, 33 k-points, 5 steps) on 16 vCPUs (Intel Xeon), summing to 6.4 min.", "r²SCAN single point, 8 runs: from 16 s (10 atoms, 1,024 k-points) to 4.2 min (30 atoms, 64 k-points, cell with vacuum) on 16 vCPUs (Intel Xeon), summing to 12 min.", "r²SCAN single point (10 atoms, 256 k-points, cell with vacuum): 87 s on 4 vCPUs (Intel Xeon).", "Together these used 6.9 vCPU-hours.", "These runs were for 5 cuts of its faces together."]}}